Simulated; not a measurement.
{"series": "Si on B in BP", "what_changes": "the dopant's concentration, and with it the shape of its ordered array", "about": "These values are gathered from the members' own records, and the series may have further members that aren't given here. A pair of members is compared in the methods that have both. The methods disagree on it if two put it in opposite orders, each by more than any stated margin, and it's otherwise too close to tell if one is within that margin. Signs are counted likewise. A percentage is null where the mean size is within the margin. Agreement between methods doesn't show that they're right.", "quantities": [{"quantity": "free electrons for each dopant, with holes negative", "methods_and_checks": ["Plane-wave PAW calculations in VASP 6.6.1 (our patched build) of ordered supercells with the undoped lattice, on r²SCAN's structures (with rVV10 in a layered host), with no spin–orbit coupling. Our own script unfolds their bands onto the host's."], "members": [{"member": "1.56% of the B sites (6.7×10²⁰ cm⁻³)", "HSE06": 1.0, "r²SCAN": 1.0, "TASK": 1.0, "LAK": 1.0}, {"member": "3.12% of the B sites (1.3×10²¹ cm⁻³)", "HSE06": 1.0, "r²SCAN": 1.0, "TASK": 1.0, "LAK": 1.0}, {"member": "6.25% of the B sites (2.7×10²¹ cm⁻³)", "note": "In HSE06, r²SCAN, TASK and LAK its effect on the Fermi level is uncertain.", "HSE06": 1.0, "r²SCAN": 1.0, "TASK": 1.0, "LAK": 1.0}], "agreement": {"margin": 0.15, "all methods": {"on_each_member's_sign": {"agree": 3, "disagree": 0}, "on_each_pair's_order": {"agree": 0, "disagree": 0, "too_close_to_tell": 3}}, "r²SCAN against HSE06": {"on_each_member's_sign": {"agree": 3, "disagree": 0}, "on_each_pair's_order": {"agree": 0, "disagree": 0, "too_close_to_tell": 3}, "mean_difference": 0.0, "mean_absolute_difference_as_percent_of_the_mean_size": 0.0, "mean_absolute_difference_in_changes_between_members_as_percent_of_their_mean_size": null}, "TASK against HSE06": {"on_each_member's_sign": {"agree": 3, "disagree": 0}, "on_each_pair's_order": {"agree": 0, "disagree": 0, "too_close_to_tell": 3}, "mean_difference": 0.0, "mean_absolute_difference_as_percent_of_the_mean_size": 0.0, "mean_absolute_difference_in_changes_between_members_as_percent_of_their_mean_size": null}, "LAK against HSE06": {"on_each_member's_sign": {"agree": 3, "disagree": 0}, "on_each_pair's_order": {"agree": 0, "disagree": 0, "too_close_to_tell": 3}, "mean_difference": 0.0, "mean_absolute_difference_as_percent_of_the_mean_size": 0.0, "mean_absolute_difference_in_changes_between_members_as_percent_of_their_mean_size": null}}}, {"quantity": "the change in the gap between the host's band edges, at the undoped lattice, in eV", "methods_and_checks": ["Plane-wave PAW calculations in VASP 6.6.1 (our patched build) of ordered supercells with the undoped lattice, on r²SCAN's structures (with rVV10 in a layered host), with no spin–orbit coupling. Our own script unfolds their bands onto the host's. None of these functionals has the carriers' dynamical screening, which narrows a real doped crystal's gap, and only the hybrid has part of their exchange. The gap's narrowing by carriers missed our check: for Si in β-Ga₂O₃ and Zn in GaAs, HSE06 gave only about 12% of that inferred from measurements, and the meta-GGAs about 5%. For 11 isovalent dopants in tetrahedral hosts and In₂O₃, HSE06's change of gap, with the lattice free, always had the measured sign, and a median error of 0.02 eV, or 18% (15 to 34% in the meta-GGAs). It missed our check on the differences between one host's dopants. The array's shape matters. For 147 dopants in two shapes of cell, scaled to one concentration, r²SCAN's change of gap differed by a median of 0.012 eV (28% of it), and for one in ten by over 0.04 eV, or more than its own size. The edges are the host's own, at Γ and at 0.82 of the way from Γ to X, and each is the mean of any states that the dopant splits, at one k-point of the cell. Its own states, a split-off one or another valley may lie further into the gap."], "members": [{"member": "1.56% of the B sites (6.7×10²⁰ cm⁻³)", "HSE06": -0.066, "r²SCAN": -0.046, "TASK": -0.049, "LAK": -0.051}, {"member": "3.12% of the B sites (1.3×10²¹ cm⁻³)", "HSE06": -0.1, "r²SCAN": -0.071, "TASK": -0.076, "LAK": -0.078}, {"member": "6.25% of the B sites (2.7×10²¹ cm⁻³)", "note": "In HSE06, r²SCAN, TASK and LAK its effect on the Fermi level is uncertain.", "HSE06": -0.179, "r²SCAN": -0.119, "TASK": -0.128, "LAK": -0.131}], "agreement": {"margin": 0.01, "all methods": {"on_each_member's_sign": {"agree": 3, "disagree": 0}, "on_each_pair's_order": {"agree": 3, "disagree": 0}}, "r²SCAN against HSE06": {"on_each_member's_sign": {"agree": 3, "disagree": 0}, "on_each_pair's_order": {"agree": 3, "disagree": 0}, "mean_difference": 0.0363, "mean_absolute_difference_as_percent_of_the_mean_size": 31.6, "mean_absolute_difference_in_changes_between_members_as_percent_of_their_mean_size": 35.4}, "TASK against HSE06": {"on_each_member's_sign": {"agree": 3, "disagree": 0}, "on_each_pair's_order": {"agree": 3, "disagree": 0}, "mean_difference": 0.0307, "mean_absolute_difference_as_percent_of_the_mean_size": 26.7, "mean_absolute_difference_in_changes_between_members_as_percent_of_their_mean_size": 30.1}, "LAK against HSE06": {"on_each_member's_sign": {"agree": 3, "disagree": 0}, "on_each_pair's_order": {"agree": 3, "disagree": 0}, "mean_difference": 0.0283, "mean_absolute_difference_as_percent_of_the_mean_size": 24.6, "mean_absolute_difference_in_changes_between_members_as_percent_of_their_mean_size": 29.2}}}, {"quantity": "the change in the gap once the lattice is free, in eV", "methods_and_checks": ["Plane-wave PAW calculations in VASP 6.6.1 (our patched build) of ordered supercells with the undoped lattice, on r²SCAN's structures (with rVV10 in a layered host), with no spin–orbit coupling. Our own script unfolds their bands onto the host's. None of these functionals has the carriers' dynamical screening, which narrows a real doped crystal's gap, and only the hybrid has part of their exchange. The gap's narrowing by carriers missed our check: for Si in β-Ga₂O₃ and Zn in GaAs, HSE06 gave only about 12% of that inferred from measurements, and the meta-GGAs about 5%. For 11 isovalent dopants in tetrahedral hosts and In₂O₃, HSE06's change of gap, with the lattice free, always had the measured sign, and a median error of 0.02 eV, or 18% (15 to 34% in the meta-GGAs). It missed our check on the differences between one host's dopants. The array's shape matters. For 147 dopants in two shapes of cell, scaled to one concentration, r²SCAN's change of gap differed by a median of 0.012 eV (28% of it), and for one in ten by over 0.04 eV, or more than its own size. The edges are the host's own, at Γ and at 0.82 of the way from Γ to X, and each is the mean of any states that the dopant splits, at one k-point of the cell. Its own states, a split-off one or another valley may lie further into the gap. To that is added the undoped host's change of gap, in r²SCAN, under the strain that would free the doped cell."], "members": [{"member": "1.56% of the B sites (6.7×10²⁰ cm⁻³)", "HSE06": -0.056, "r²SCAN": -0.036, "TASK": -0.039, "LAK": -0.041}, {"member": "3.12% of the B sites (1.3×10²¹ cm⁻³)", "HSE06": -0.079, "r²SCAN": -0.05, "TASK": -0.055, "LAK": -0.057}, {"member": "6.25% of the B sites (2.7×10²¹ cm⁻³)", "note": "In HSE06, r²SCAN, TASK and LAK its effect on the Fermi level is uncertain.", "HSE06": -0.137, "r²SCAN": -0.077, "TASK": -0.086, "LAK": -0.089}], "agreement": {"margin": 0.01, "all methods": {"on_each_member's_sign": {"agree": 3, "disagree": 0}, "on_each_pair's_order": {"agree": 3, "disagree": 0}}, "r²SCAN against HSE06": {"on_each_member's_sign": {"agree": 3, "disagree": 0}, "on_each_pair's_order": {"agree": 3, "disagree": 0}, "mean_difference": 0.0363, "mean_absolute_difference_as_percent_of_the_mean_size": 40.1, "mean_absolute_difference_in_changes_between_members_as_percent_of_their_mean_size": 49.4}, "TASK against HSE06": {"on_each_member's_sign": {"agree": 3, "disagree": 0}, "on_each_pair's_order": {"agree": 3, "disagree": 0}, "mean_difference": 0.0307, "mean_absolute_difference_as_percent_of_the_mean_size": 33.8, "mean_absolute_difference_in_changes_between_members_as_percent_of_their_mean_size": 42.0}, "LAK against HSE06": {"on_each_member's_sign": {"agree": 3, "disagree": 0}, "on_each_pair's_order": {"agree": 3, "disagree": 0}, "mean_difference": 0.0283, "mean_absolute_difference_as_percent_of_the_mean_size": 31.3, "mean_absolute_difference_in_changes_between_members_as_percent_of_their_mean_size": 40.7}}}, {"quantity": "the Fermi level's depth into the conduction band, in eV", "methods_and_checks": ["Plane-wave PAW calculations in VASP 6.6.1 (our patched build) of ordered supercells with the undoped lattice, on r²SCAN's structures (with rVV10 in a layered host), with no spin–orbit coupling. Our own script unfolds their bands onto the host's. The rise of the absorption edge, or of the Fermi level over the valence edge, missed our check: for 10 donors in oxides and GaN, HSE06's was always above the measured one, by a median of 0.24 eV, or 82%, and the meta-GGAs' by 0.23 to 0.29 eV. It had the right order in 39 of the 41 pairs of one lab's samples that differ by over 0.05 eV. Between two shapes of cell, for 120 donors and acceptors in r²SCAN, the dopant's effect on the Fermi level differed by a median of 0.006 eV (2% of its depth), and for one in ten by over 0.04 eV (9%). Its effect on the mass differed by under 4% of the mass for nine in ten."], "members": [{"member": "1.56% of the B sites (6.7×10²⁰ cm⁻³)", "HSE06": 0.197, "r²SCAN": 0.19, "TASK": 0.197, "LAK": 0.184}, {"member": "3.12% of the B sites (1.3×10²¹ cm⁻³)", "HSE06": 0.303, "r²SCAN": 0.299, "TASK": 0.312, "LAK": 0.29}, {"member": "6.25% of the B sites (2.7×10²¹ cm⁻³)", "note": "In HSE06, r²SCAN, TASK and LAK its effect on the Fermi level is uncertain.", "HSE06": 0.488, "r²SCAN": 0.472, "TASK": 0.5, "LAK": 0.465}], "agreement": {"margin": 0.03, "all methods": {"on_each_member's_sign": {"agree": 3, "disagree": 0}, "on_each_pair's_order": {"agree": 3, "disagree": 0}}, "r²SCAN against HSE06": {"on_each_member's_sign": {"agree": 3, "disagree": 0}, "on_each_pair's_order": {"agree": 3, "disagree": 0}, "mean_difference": -0.009, "mean_absolute_difference_as_percent_of_the_mean_size": 2.7, "mean_absolute_difference_in_changes_between_members_as_percent_of_their_mean_size": 4.1}, "TASK against HSE06": {"on_each_member's_sign": {"agree": 3, "disagree": 0}, "on_each_pair's_order": {"agree": 3, "disagree": 0}, "mean_difference": 0.007, "mean_absolute_difference_as_percent_of_the_mean_size": 2.1, "mean_absolute_difference_in_changes_between_members_as_percent_of_their_mean_size": 4.1}, "LAK against HSE06": {"on_each_member's_sign": {"agree": 3, "disagree": 0}, "on_each_pair's_order": {"agree": 3, "disagree": 0}, "mean_difference": -0.0163, "mean_absolute_difference_as_percent_of_the_mean_size": 5.0, "mean_absolute_difference_in_changes_between_members_as_percent_of_their_mean_size": 3.4}}}, {"quantity": "the electrons' optical mass, in free electron masses", "methods_and_checks": ["Plane-wave PAW calculations in VASP 6.6.1 (our patched build) of ordered supercells with the undoped lattice, on r²SCAN's structures (with rVV10 in a layered host), with no spin–orbit coupling. Our own script unfolds their bands onto the host's. The masses missed our check against measured plasma energies: for 10 pairs of host and dopant, HSE06's median error was 32%, and the meta-GGAs' 19 to 34%. In HSE06, Mo in In₂O₃ got no mass, and counts as a miss. P in Ge was within 1%, Sn in In₂O₃ about 10% too light, C in GaAs 45% too heavy, and Nb in SrTiO₃ 65% too light. Two labs' masses for Al in ZnO themselves differ by a factor of 1.8. Between two shapes of cell, for 120 donors and acceptors in r²SCAN, the dopant's effect on the Fermi level differed by a median of 0.006 eV (2% of its depth), and for one in ten by over 0.04 eV (9%). Its effect on the mass differed by under 4% of the mass for nine in ten."], "members": [{"member": "1.56% of the B sites (6.7×10²⁰ cm⁻³)", "HSE06": 0.371, "r²SCAN": 0.379, "TASK": 0.354, "LAK": 0.381}, {"member": "3.12% of the B sites (1.3×10²¹ cm⁻³)", "HSE06": 0.414, "r²SCAN": 0.42, "TASK": 0.393, "LAK": 0.424}, {"member": "6.25% of the B sites (2.7×10²¹ cm⁻³)", "note": "In HSE06, r²SCAN, TASK and LAK its effect on the Fermi level is uncertain.", "HSE06": 0.428, "r²SCAN": 0.445, "TASK": 0.42, "LAK": 0.453}], "agreement": {"margin": 0.03, "all methods": {"on_each_member's_sign": {"agree": 3, "disagree": 0}, "on_each_pair's_order": {"agree": 2, "disagree": 0, "too_close_to_tell": 1}}, "r²SCAN against HSE06": {"on_each_member's_sign": {"agree": 3, "disagree": 0}, "on_each_pair's_order": {"agree": 2, "disagree": 0, "too_close_to_tell": 1}, "mean_difference": 0.0103, "mean_absolute_difference_as_percent_of_the_mean_size": 2.6, "mean_absolute_difference_in_changes_between_members_as_percent_of_their_mean_size": 19.3}, "TASK against HSE06": {"on_each_member's_sign": {"agree": 3, "disagree": 0}, "on_each_pair's_order": {"agree": 2, "disagree": 0, "too_close_to_tell": 1}, "mean_difference": -0.0153, "mean_absolute_difference_as_percent_of_the_mean_size": 3.8, "mean_absolute_difference_in_changes_between_members_as_percent_of_their_mean_size": 22.8}, "LAK against HSE06": {"on_each_member's_sign": {"agree": 3, "disagree": 0}, "on_each_pair's_order": {"agree": 2, "disagree": 0, "too_close_to_tell": 1}, "mean_difference": 0.015, "mean_absolute_difference_as_percent_of_the_mean_size": 3.7, "mean_absolute_difference_in_changes_between_members_as_percent_of_their_mean_size": 26.3}}}, {"quantity": "the electrons' optical mass over that of the undoped host's rigid bands with as many, less one, in %", "methods_and_checks": ["Plane-wave PAW calculations in VASP 6.6.1 (our patched build) of ordered supercells with the undoped lattice, on r²SCAN's structures (with rVV10 in a layered host), with no spin–orbit coupling. Our own script unfolds their bands onto the host's. Between two shapes of cell, for 120 donors and acceptors in r²SCAN, the dopant's effect on the Fermi level differed by a median of 0.006 eV (2% of its depth), and for one in ten by over 0.04 eV (9%). Its effect on the mass differed by under 4% of the mass for nine in ten."], "members": [{"member": "1.56% of the B sites (6.7×10²⁰ cm⁻³)", "HSE06": 1.0, "r²SCAN": 1.0, "TASK": 1.0, "LAK": 1.0}, {"member": "3.12% of the B sites (1.3×10²¹ cm⁻³)", "HSE06": 1.0, "r²SCAN": 2.0, "TASK": 2.0, "LAK": 2.0}, {"member": "6.25% of the B sites (2.7×10²¹ cm⁻³)", "note": "In HSE06, r²SCAN, TASK and LAK its effect on the Fermi level is uncertain.", "HSE06": -1.0, "r²SCAN": 1.0, "TASK": 1.0, "LAK": 1.0}], "agreement": {"margin": 8.0, "all methods": {"on_each_member's_sign": {"agree": 0, "disagree": 0, "too_close_to_tell": 3}, "on_each_pair's_order": {"agree": 0, "disagree": 0, "too_close_to_tell": 3}}, "r²SCAN against HSE06": {"on_each_member's_sign": {"agree": 0, "disagree": 0, "too_close_to_tell": 3}, "on_each_pair's_order": {"agree": 0, "disagree": 0, "too_close_to_tell": 3}, "mean_difference": 1.0, "mean_absolute_difference_as_percent_of_the_mean_size": null, "mean_absolute_difference_in_changes_between_members_as_percent_of_their_mean_size": null}, "TASK against HSE06": {"on_each_member's_sign": {"agree": 0, "disagree": 0, "too_close_to_tell": 3}, "on_each_pair's_order": {"agree": 0, "disagree": 0, "too_close_to_tell": 3}, "mean_difference": 1.0, "mean_absolute_difference_as_percent_of_the_mean_size": null, "mean_absolute_difference_in_changes_between_members_as_percent_of_their_mean_size": null}, "LAK against HSE06": {"on_each_member's_sign": {"agree": 0, "disagree": 0, "too_close_to_tell": 3}, "on_each_pair's_order": {"agree": 0, "disagree": 0, "too_close_to_tell": 3}, "mean_difference": 1.0, "mean_absolute_difference_as_percent_of_the_mean_size": null, "mean_absolute_difference_in_changes_between_members_as_percent_of_their_mean_size": null}}}, {"quantity": "the lattice's mean linear strain over the dopants' density, in Å³", "methods_and_checks": ["r²SCAN in VASP 6.6.1 (our patched build): the stress of an ordered supercell, relaxed at the undoped lattice, over the host's stiffness. Against measured lattices, for 17 dopants in Si, Ge, diamond, GaAs, GaSb and two oxides, the median error in the strain over the dopants' density was 0.25 Å³, or 9%, with every sign right, which passed our check. In those oxides, Nb's in SrTiO₃ was 1% too large, and Sn's in In₂O₃ 37% too small. It has no layered host."], "members": [{"member": "1.56% of the B sites (6.7×10²⁰ cm⁻³)", "r²SCAN": 3.76}, {"member": "3.12% of the B sites (1.3×10²¹ cm⁻³)", "r²SCAN": 3.78}, {"member": "6.25% of the B sites (2.7×10²¹ cm⁻³)", "note": "In HSE06, r²SCAN, TASK and LAK its effect on the Fermi level is uncertain.", "r²SCAN": 3.81}]}]}